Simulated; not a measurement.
{"formula": "KCdSbBr6", "space_group": "P312", "property": "relaxed structure and formation energy", "method": {"name": "r²SCAN+rVV10", "program": "dft"}, "notes": ["A learned potential took the relaxation's first steps, and DFT finished it. No distortion of lower symmetry was looked for, except any that an order of spins or orbitals brings, so the crystal may be unstable against one.", "The values with spin–orbit coupling rest on a further run, with no atom moved. All the others leave it out.", "The hull is built from a list of measured and predicted phases of these elements, in the same method. Most of those were relaxed by a learned potential and then loosely by DFT, which in a few left the potential's cell as it was.", "The formation energy is relative to bcc K, hcp Cd, rhombohedral Sb and solid Br₂.", "Our list of phases has no other structure of this formula, so none was compared.", "The gap of a halide in r²SCAN+rVV10 is typically 25 to 35% too narrow, by our tests.", "With spin–orbit coupling a gap in r²SCAN+rVV10 is usually too narrow, so it needn't be nearer the real one than the gap without."], "structure": {"cell": {"a": 7.187, "c": 6.911}, "sites": [["K", "1a", 0, 0, 0], ["Cd", "1d", "1/3", "2/3", 0.5], ["Sb", "1f", "2/3", "1/3", 0.5], ["Br", "6l", 0.0044, 0.3712, 0.2656]], "relaxed_in": "r²SCAN+rVV10", "before_relaxation": {"source": "a calculated one from the Alexandria database", "space_group": "P312", "cell": {"a": 7.319, "c": 7.273}, "sites": [["K", "1a", 0, 0, 0], ["Cd", "1d", "1/3", "2/3", 0.5], ["Sb", "1f", "2/3", "1/3", 0.5], ["Br", "6l", 0.0023, 0.3716, 0.2759]]}}, "values": {"formation_energy_eV_per_atom": -1.07, "energy_above_hull_meV_per_atom": 33, "cohesive_energy_eV_per_atom": 2.62, "band_gap_eV": 3.15, "gap_is_direct": true, "least_direct_gap_eV": 3.15, "density_g_per_cm3": 4.04, "volume_Å3_per_atom": 34.35, "magnetic_order": "none", "formation_energy_with_spin_orbit_eV_per_atom": -1.063, "band_gap_with_spin_orbit_eV": 2.87, "least_direct_gap_with_spin_orbit_eV": 2.87, "dimensions_of_bonding": 3, "is_polar": false, "nearest_neighbours_Å": {"Cd–Br": 2.78, "Sb–Br": 2.82, "K–Br": 3.23}, "neighbours": {"K": "6 Br at 3.23 Å [KBr₆ octahedron]", "Cd": "6 Br at 2.78 Å [CdBr₆ octahedron, angles 85 to 97°]", "Sb": "6 Br at 2.82 Å [SbBr₆ octahedron, angles 83 to 97°]", "Br": "1 Cd at 2.78 Å, 1 Sb at 2.82 Å (Cd–Br–Sb 96°) and 1 K at 3.23 Å"}, "lowest_mixture_of_other_formulas": [{"formula": "K3Sb2Br9", "space_group": "P2_1/c", "share_of_atoms": 0.518, "formation_energy_eV_per_atom": -1.264, "structure_is_by_analogy": true}, {"formula": "CdBr2", "space_group": "P6_3mc", "share_of_atoms": 0.333, "formation_energy_eV_per_atom": -1.048, "structure_is_from": "the Materials Project"}, {"formula": "SbBr3", "space_group": "Pnma", "share_of_atoms": 0.148, "formation_energy_eV_per_atom": -0.663, "structure_is_from": "the Materials Project"}], "energy_above_that_mixture_meV_per_atom": 33}, "notes_on_the_results": {"notes": ["Through its 6 Br, Cd shares edges with 3 Sb. Through its 6 Br, Sb shares edges with 3 Cd. That count leaves out K.", "No moments survive from a start with parallel spins.", "The band gap is direct, at a point near k = (0.67, −0.33, 0.22). Here k is in the reciprocal axes of the conventional cell."], "on_the_method": {"known_error": "On compounds with a large volume per atom in our tests, it missed measured formation enthalpies by 0.06 eV per atom and volumes by 1.7% on average. Its competing phases and elements may have used any of our builds. Put on one zero, their energies agreed within 0.13 meV per atom in nine of ten, but about one magnetic run in fifty ended in another state."}}, "run_times": {"relaxation_and_ground_state": ["The learned potential PET-MAD, first guess at the structure, which DFT may not use (9 atoms): 12 s on 4 vCPUs (AMD EPYC).", "r²SCAN+rVV10 single point, 3 runs (9 atoms): from 7 s (3×3×3 k-mesh) to 19 s (150 k-points) on 4 vCPUs (Intel Xeon), summing to 41 s.", "r²SCAN+rVV10 relaxation (9 atoms, 4×4×4 k-mesh, 7 steps): 12 s on 16 vCPUs (Intel Xeon).", "r²SCAN+rVV10 single point with band energies, 2 runs (9 atoms, 4×4×4 k-mesh): 21 s (bands at 35 k-points) and 23 s (bands at 16 k-points) on 4 vCPUs (Intel Xeon).", "r²SCAN+rVV10+SOC single point with band energies, 2 runs (9 atoms, 3×3×3 k-mesh): 4 s (bands at 8 k-points) and 14 s (with a search for the band edges over many further k-points) on 16 vCPUs.", "Together these used 14 vCPU-minutes."]}}